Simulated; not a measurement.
{"formula": "Tb2OSeF2", "space_group": "P6_3/m", "property": "refractive index and optical absorption", "method": {"name": "r²SCAN by independent particles, moved to HSE06's gap, without excitons, local fields, phonons or spin–orbit coupling", "program": "our DFT code", "known_error": "We have no test with 4f electrons held in the core, and in our tests on 54 other crystals with direct gaps over 1.2 eV, it missed the refractive index measured below the gap by 3% on average."}, "notes": ["The 4f electrons of Tb are held in the core, so every transition from or to them is missing, and the real crystal can absorb light below these onsets.", "The onsets share the error of HSE06's gap. In our tests on six semiconductors with 4f electrons in the core, HSE06's gap was narrower than the measured one, mostly an edge of absorption, by 0.35 eV on average and by up to 0.6.", "The remaining notes are on the crystal's structure and ground state.", "Tb is calculated as trivalent, with its 4f electrons held in the core, so their moment and levels are left out. Its PAW file is pslibrary's, regenerated with an added f projector that was set by agreement with VASP.", "Tb's filled 4f level can really lie above the anions' bands, and narrow the gap greatly.", "The gap in r²SCAN is usually too narrow, unless a real 4f level lies inside it."], "structure": {"cell": {"a": 13.37, "c": 3.74}, "sites": [["Tb", "6h", 0.0553, 0.2887, 0.25], ["Tb", "6h", 0.1171, 0.603, 0.25], ["O", "6h", 0.4267, 0.0144, 0.25], ["Se", "6h", 0.487, 0.2811, 0.25], ["F", "6h", 0.0664, 0.7521, 0.25], ["F", "6h", 0.2076, 0.1062, 0.25]], "relaxed_in": "r²SCAN", "starting_structure": "a calculated one from the Materials Project"}, "values": {"refractive_index_at_long_wavelengths": 2.12, "electronic_permittivity": 4.51, "refractive_index_at_589_nm": 2.19, "refractive_index_at_589_nm_by_polarisation": {"across c": 2.15, "along c": 2.27}, "birefringence_at_long_wavelengths": 0.104, "birefringence_at_589_nm": 0.126, "abbe_number": 23, "onset_of_direct_absorption_at_1_per_μm_eV": 4.11, "onset_above_band_gap_eV": 0.28, "onset_of_direct_absorption_at_10_per_μm_eV": 4.31, "direct_absorption_at_589_nm_per_μm": 0, "efficiency_of_an_ideal_solar_cell_0.5_μm_thick_by_direct_absorption_percent": 0.0}, "ground_state": {"method": "r²SCAN", "program": "our DFT code", "energy_above_hull_meV_per_atom": 0, "magnetic_order_without_4f_moments": "none"}, "notes_on_the_results": {"notes": ["Every transition is moved up by 0.50 eV, which makes the least direct gap 3.83 eV, as in HSE06. That is also its band gap.", "The transition across r²SCAN's least direct gap, at Γ, is forbidden or nearly so: its Kane energy 2|p|²/m is under 0.01 eV. The first transition at that point whose mean Kane energy is 1 eV or more lies 0.38 eV higher.", "Some polarisation reaches 1 per μm at 3.99 eV, and at 4.18 eV all of them do, a spread of 0.20 eV. By axis, it is first reached at 4.18 eV across c and 3.99 eV along c. In between, the strongest absorption falls back to 1.6 per μm, at 4.08 eV.", "Up to 11 eV, the mean ε₂, smoothed by 0.1 eV, has peaks of 7.2 at 6.0 eV and 6.1 at 7.5 eV."]}, "run_times": {"this_property": ["Our DFT code, HSE06 single point with band energies (36 atoms, 20 k-points, bands at 5 k-points): 6.8 min on 32 vCPUs (AMD EPYC).", "Our DFT code, r²SCAN single point with independent-particle optics (36 atoms, 72 k-points, 352 bands, k·p interpolation between the k-points): 84 s on 16 vCPUs (AMD EPYC).", "Our DFT code, r²SCAN single point with independent-particle optics (36 atoms, 72 k-points, 1 k-point for the optics, 120 empty bands): 35 s on 16 vCPUs (AMD EPYC).", "Together these used 4.2 vCPU-hours."]}}